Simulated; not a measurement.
{"formula": "FePt5Cu2", "space_group": "I4/mmm", "property": "plasma frequency and Fermi velocity", "method": {"name": "r²SCAN", "program": "The DFT code and BoltzTraP2 26.3.1", "known_error": "In our tests on 28 metals, its plasma frequencies missed the measured ones by 13% in the median and were mostly too high, most of all in the magnets Fe and FeSn, at 1.7 and 2.6 times the measured."}, "notes": ["BoltzTraP2 interpolated the bands from 3159 irreducible k-points. The sums over the Fermi surface are at 300 K, without spin–orbit coupling. The plasma frequency is Drude's, unscreened. All electrons are taken to have one mean free path λ, which isn't calculated. Correlations that make electrons heavier are left out.", "These are the figures of the magnetic order that is given, and can change much with that order.", "The remaining notes are on the crystal's structure and ground state.", "r²SCAN puts the magnetic metals Cr, Fe and Co too low in energy beside many of their compounds, so one that has been made can seem unstable, most of all where that element is among its competing phases.", "r²SCAN can give a metal moments that are too large, or that the real one lacks, and can choose the wrong order."], "values": {"plasma_frequency_eV": 4.39, "rms_fermi_velocity_1e5_m_per_s": 4.72, "resistivity_times_mean_free_path_1e-16_ohm_m2": 15.1, "lowest_plasma_frequency_eV": 4.18, "highest_plasma_frequency_eV": 4.49, "resistivity_times_mean_free_path_along_best_axis_1e-16_ohm_m2": 14.1, "resistivity_times_mean_free_path_along_worst_axis_1e-16_ohm_m2": 17.6, "spin_polarisation_of_current_percent": 40}, "structure": {"cell": {"a": 3.922, "c": 14.638}, "sites": [["Fe", "2a", 0, 0, 0], ["Pt", "2b", 0, 0, 0.5], ["Pt", "8g", 0, 0.5, 0.1288], ["Cu", "4e", 0, 0, 0.2504]], "relaxed_in": "r²SCAN", "starting_structure": "a calculated one from the Alexandria database"}, "ground_state": {"method": "r²SCAN", "program": "dft", "energy_above_hull_meV_per_atom": 11, "magnetic_order": "ferromagnetic"}, "notes_on_the_results": {"notes": ["The plasma frequency is 4.49 eV in the ab plane and 4.18 along c, with a root mean square of 4.39.", "The resistivity times λ is 14.1 × 10⁻¹⁶ Ω m² in the ab plane and 17.6 along c, with a harmonic mean of 15.1.", "The mean plasma frequency is 3.67 eV for the majority spin and 2.41 eV for the minority spin, which add in squares. In these sums the two spins have 0.17 and 0.29 states per eV and atom, with root-mean-square velocities of 6.46 and 3.27 × 10⁵ m/s. With one relaxation time, the current's spin polarisation is 40%, in favour of the majority spin."]}, "run_times": {"this_property": ["r²SCAN single point with band energies, 18 runs (8 atoms, 784 k-points, spin-polarised): from 12 s (bands at 87 k-points) to 31 s (bands at 320 k-points) on 16 vCPUs (AMD EPYC), summing to 7.0 min.", "BoltzTraP2, band interpolation and Boltzmann transport, 5 runs (8 atoms): from 19 s (16 bands, 87 irreducible k-points) to 2.4 min (16 bands, 3,159 irreducible k-points) on 4 vCPUs (AMD EPYC), summing to 4.0 min.", "Together these used 2.1 vCPU-hours."]}}